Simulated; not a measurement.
{"formula": "CaNiGe2O6", "space_group": "C2/c", "property": "infrared spectrum", "method": {"name": "r²SCAN+U (U = 2.4 eV on Ni), from the harmonic vibrations at Γ and the Born charges, with those charges from Berry phases, and with the electronic permittivity in HSE06", "program": "dft", "known_error": "In our tests of r²SCAN on 200 measured infrared and Raman lines of 41 crystals, half of the frequencies were within 1.6% and nine in ten within 7%, soft ones worst, but no intensity was compared with a measurement; none of those tests was on a magnet."}, "notes": ["By symmetry, the optical modes are 14Ag + 16Bg, seen in Raman spectra alone; and 13Au + 14Bu, seen in infrared spectra alone.", "Only a few kinds of bond are examined in naming a mode's motion, so it may also stretch others.", "The lines are at their harmonic, transverse frequencies. Stability away from Γ wasn't calculated. Intensities are areas, averaged over directions and for a mole of the formula as it's written. A relative one has the largest as 100, and is null where symmetry forbids the line. Brackets give the direction of the field that is absorbed. Only the main shares of the kinetic energy are given.", "The remaining notes are on the crystal's structure and ground state.", "In our tests on oxides of divalent Mn or Ni, the gap in r²SCAN with a U was mostly too narrow, by up to 1.8 eV.", "r²SCAN+U can choose the wrong magnetic order, or give one to a crystal that really has none."], "caution": "Some of these results are doubtful; see the notes after them.", "values": {"infrared_active_lines": 27, "strongest_line_cm-1": 764, "its_intensity_km_per_mol": 958, "total_intensity_km_per_mol": 5769, "highest_polar_longitudinal_frequency_cm-1": 877, "lines": [{"frequency_cm-1": 92, "symmetry": "Ag", "relative_intensity": null, "raman_active": true, "kinetic_energy": "Ge 63%, O 36%"}, {"frequency_cm-1": 103, "symmetry": "Bg", "relative_intensity": null, "raman_active": true, "kinetic_energy": "Ge 58%, Ca 21%, O 19%"}, {"frequency_cm-1": 127, "symmetry": "Bu (⊥ b)", "relative_intensity": 5, "raman_active": false, "kinetic_energy": "O 39%, Ni 28%, Ca 18%"}, {"frequency_cm-1": 146, "symmetry": "Ag", "relative_intensity": null, "raman_active": true, "kinetic_energy": "Ge 47%, Ca 34%, O 19%"}, {"frequency_cm-1": 149, "symmetry": "Bu (⊥ b)", "relative_intensity": 2, "raman_active": false, "kinetic_energy": "Ca 37%, Ge 26%, Ni 19%"}, {"frequency_cm-1": 150, "symmetry": "Bg", "relative_intensity": null, "raman_active": true, "kinetic_energy": "O 49%, Ca 28%"}, {"frequency_cm-1": 158, "symmetry": "Au (∥ b)", "relative_intensity": 1, "raman_active": false, "kinetic_energy": "O 37%, Ge 32%, Ni 29%"}, {"frequency_cm-1": 159, "symmetry": "Bg", "relative_intensity": null, "raman_active": true, "kinetic_energy": "Ca 56%, Ge 24%"}, {"frequency_cm-1": 166, "symmetry": "Ag", "relative_intensity": null, "raman_active": true, "kinetic_energy": "Ni 43%, Ge 29%, O 26%"}, {"frequency_cm-1": 172, "symmetry": "Bg", "relative_intensity": null, "raman_active": true, "kinetic_energy": "Ni 42%, Ca 27%, Ge 16%"}, {"frequency_cm-1": 188, "symmetry": "Au (∥ b)", "relative_intensity": 10, "raman_active": false, "kinetic_energy": "Ca 54%, Ge 28%"}, {"frequency_cm-1": 191, "symmetry": "Ag", "relative_intensity": null, "raman_active": true, "kinetic_energy": "O 66%, Ge 15%"}, {"frequency_cm-1": 207, "symmetry": "Bu (⊥ b)", "relative_intensity": 10, "raman_active": false, "kinetic_energy": "O 51%, Ge 21%"}, {"frequency_cm-1": 211, "symmetry": "Bg", "relative_intensity": null, "raman_active": true, "kinetic_energy": "Ni 63%, Ge 23%"}, {"frequency_cm-1": 230, "symmetry": "Bu (⊥ b)", "relative_intensity": 23, "raman_active": false, "kinetic_energy": "O 47%, Ge 21%, Ni 17%"}, {"frequency_cm-1": 237, "symmetry": "Bu (⊥ b)", "relative_intensity": 7, "raman_active": false, "kinetic_energy": "Ni 35%, Ca 31%, O 25%"}, {"frequency_cm-1": 239, "symmetry": "Au (∥ b)", "relative_intensity": 3, "raman_active": false, "kinetic_energy": "O 47%, Ge 30%, Ni 15%"}, {"frequency_cm-1": 239, "symmetry": "Ag", "relative_intensity": null, "raman_active": true, "kinetic_energy": "Ni 35%, O 23%, Ca 23%"}, {"frequency_cm-1": 253, "symmetry": "Bg", "relative_intensity": null, "raman_active": true, "kinetic_energy": "Ge 38%, O 30%, Ni 27%"}, {"frequency_cm-1": 259, "symmetry": "Au (∥ b)", "relative_intensity": 0, "raman_active": false, "kinetic_energy": "O 40%, Ge 35%, Ni 19%"}, {"frequency_cm-1": 261, "symmetry": "Bu (⊥ b)", "relative_intensity": 3, "raman_active": false, "kinetic_energy": "O 44%, Ca 37%, Ge 17%"}, {"frequency_cm-1": 269, "symmetry": "Ag", "relative_intensity": null, "raman_active": true, "kinetic_energy": "Ge 48%, O 25%"}, {"frequency_cm-1": 281, "symmetry": "Bg", "relative_intensity": null, "raman_active": true, "kinetic_energy": "O 69%, Ca 16%"}, {"frequency_cm-1": 283, "symmetry": "Au (∥ b)", "relative_intensity": 9, "raman_active": false, "kinetic_energy": "O 44%, Ge 37%"}, {"frequency_cm-1": 292, "symmetry": "Bg", "relative_intensity": null, "raman_active": true, "kinetic_energy": "O 33%, Ge 31%, Ca 23%"}, {"frequency_cm-1": 299, "symmetry": "Ag", "relative_intensity": null, "raman_active": true, "kinetic_energy": "O 90%"}, {"frequency_cm-1": 306, "symmetry": "Bu (⊥ b)", "relative_intensity": 18, "raman_active": false, "kinetic_energy": "O 35%, Ni 25%, Ge 20%"}, {"frequency_cm-1": 313, "symmetry": "Bg", "relative_intensity": null, "raman_active": true, "kinetic_energy": "O 71%"}, {"frequency_cm-1": 319, "symmetry": "Au (∥ b)", "relative_intensity": 9, "raman_active": false, "kinetic_energy": "O 88%"}, {"frequency_cm-1": 340, "symmetry": "Ag", "relative_intensity": null, "raman_active": true, "kinetic_energy": "O 95%"}, {"frequency_cm-1": 347, "symmetry": "Bu (⊥ b)", "relative_intensity": 92, "raman_active": false, "kinetic_energy": "O 79%"}, {"frequency_cm-1": 365, "symmetry": "Bg", "relative_intensity": null, "raman_active": true, "kinetic_energy": "O 80%"}, {"frequency_cm-1": 376, "symmetry": "Au (∥ b)", "relative_intensity": 57, "raman_active": false, "kinetic_energy": "O 82%"}, {"frequency_cm-1": 380, "symmetry": "Bu (⊥ b)", "relative_intensity": 9, "raman_active": false, "kinetic_energy": "O 85%"}, {"frequency_cm-1": 387, "symmetry": "Bu (⊥ b)", "relative_intensity": 19, "raman_active": false, "kinetic_energy": "O 87%"}, {"frequency_cm-1": 396, "symmetry": "Ag", "relative_intensity": null, "raman_active": true, "kinetic_energy": "O 88%"}, {"frequency_cm-1": 401, "symmetry": "Au (∥ b)", "relative_intensity": 14, "raman_active": false, "kinetic_energy": "O 80%"}, {"frequency_cm-1": 421, "symmetry": "Bg", "relative_intensity": null, "raman_active": true, "kinetic_energy": "O 79%"}, {"frequency_cm-1": 433, "symmetry": "Ag", "relative_intensity": null, "raman_active": true, "kinetic_energy": "O 89%"}, {"frequency_cm-1": 448, "symmetry": "Au (∥ b)", "relative_intensity": 3, "raman_active": false, "kinetic_energy": "O 91%"}, {"frequency_cm-1": 453, "symmetry": "Bg", "relative_intensity": null, "raman_active": true, "kinetic_energy": "O 89%"}, {"frequency_cm-1": 494, "symmetry": "Au (∥ b)", "relative_intensity": 4, "raman_active": false, "kinetic_energy": "O 81%, Ge 19%"}, {"frequency_cm-1": 503, "symmetry": "Bu (⊥ b)", "relative_intensity": 29, "raman_active": false, "kinetic_energy": "O 73%, Ge 25%"}, {"frequency_cm-1": 520, "symmetry": "Bg", "relative_intensity": null, "raman_active": true, "kinetic_energy": "O 72%, Ge 28%"}, {"frequency_cm-1": 550, "symmetry": "Ag", "relative_intensity": null, "raman_active": true, "kinetic_energy": "O 80%, Ge 18%"}, {"frequency_cm-1": 719, "symmetry": "Bu (⊥ b)", "relative_intensity": 80, "raman_active": false, "kinetic_energy": "O 92%", "motion": "stretches Ge–O"}, {"frequency_cm-1": 722, "symmetry": "Ag", "relative_intensity": null, "raman_active": true, "kinetic_energy": "O 92%", "motion": "stretches Ge–O"}, {"frequency_cm-1": 751, "symmetry": "Bg", "relative_intensity": null, "raman_active": true, "kinetic_energy": "O 89%", "motion": "stretches Ge–O"}, {"frequency_cm-1": 753, "symmetry": "Au (∥ b)", "relative_intensity": 27, "raman_active": false, "kinetic_energy": "O 90%", "motion": "stretches Ge–O"}, {"frequency_cm-1": 764, "symmetry": "Bu (⊥ b)", "relative_intensity": 100, "raman_active": false, "kinetic_energy": "O 82%, Ge 18%", "motion": "stretches Ge–O"}, {"frequency_cm-1": 796, "symmetry": "Ag", "relative_intensity": null, "raman_active": true, "kinetic_energy": "O 81%, Ge 19%", "motion": "stretches Ge–O"}, {"frequency_cm-1": 802, "symmetry": "Bg", "relative_intensity": null, "raman_active": true, "kinetic_energy": "O 82%, Ge 18%", "motion": "stretches Ge–O"}, {"frequency_cm-1": 812, "symmetry": "Au (∥ b)", "relative_intensity": 56, "raman_active": false, "kinetic_energy": "O 85%", "motion": "stretches Ge–O"}, {"frequency_cm-1": 821, "symmetry": "Bu (⊥ b)", "relative_intensity": 11, "raman_active": false, "kinetic_energy": "O 88%", "motion": "stretches Ge–O"}, {"frequency_cm-1": 832, "symmetry": "Ag", "relative_intensity": null, "raman_active": true, "kinetic_energy": "O 91%", "motion": "stretches Ge–O"}, {"frequency_cm-1": 841, "symmetry": "Au (∥ b)", "relative_intensity": 0, "raman_active": false, "kinetic_energy": "O 94%", "motion": "stretches Ge–O"}, {"frequency_cm-1": 842, "symmetry": "Bg", "relative_intensity": null, "raman_active": true, "kinetic_energy": "O 96%", "motion": "stretches Ge–O"}]}, "structure": {"cell": {"a": 10.123, "b": 8.917, "c": 5.414, "beta": 105.36}, "sites": [["Ca", "4e", 0, 0.1973, 0.25], ["Ni", "4e", 0, 0.5877, 0.25], ["Ge", "8f", 0.2152, 0.0987, 0.7763], ["O", "8f", 0.108, 0.4098, 0.1328], ["O", "8f", 0.1371, 0.2645, 0.6587], ["O", "8f", 0.1402, 0.0299, 0.0183]], "relaxed_in": "r²SCAN+U (U = 2.4 eV on Ni)", "starting_structure": "a calculated one from the Materials Project"}, "ground_state": {"method": "r²SCAN+U", "program": "dft", "energy_above_hull_meV_per_atom": 6, "magnetic_order": "antiferromagnetic"}, "notes_on_the_results": {"notes": ["Those differ slightly, which adds to the error of any difference between the runs, and can by itself fail a check.", "The field's k-mesh was a little too coarse. So HSE06's response is corrected by half of the change that PBEsol+U shows from that mesh to a converged one, since HSE06's electronic permittivity changed by about that share in our tests. Uncorrected, the mean electronic permittivity is 3.37. In our tests HSE06's electronic permittivity was 5% below the measured one in MnO, and 7 to 25% below PBEsol+U's in four oxides.", "The second strongest line, at 347 cm⁻¹, is 92% as strong as the strongest, so a small error could make them change places.", "The Born charges, as means over directions and each element's atoms, are 2.48 for Ca, 2.19 for Ni, 3.33 for Ge and −1.89 for O. A line's dipole needn't follow from the mean Born charges, since their principal values run from −2.92 to −1.34 for O."]}, "run_times": {"this_property": ["r²SCAN+U finite-difference Γ-point phonons with their ground state (40 atoms, 24 k-points, spin-polarised): 6.9 min on 16 vCPUs (AMD EPYC).", "r²SCAN+U single point with Berry-phase polarisation, 31 runs (40 atoms, 45 k-points, spin-polarised): 18 to 78 s each on 16 vCPUs (AMD EPYC), summing to 30 min.", "HSE06 single point (40 atoms, 6 k-points, spin-polarised): 34 s on 16 vCPUs (AMD EPYC).", "HSE06 DFPT permittivity and Born charges with their ground state (40 atoms, 6 k-points, spin-polarised): 35 min on 32 vCPUs (AMD EPYC).", "PBEsol+U single point (40 atoms, 24 k-points, spin-polarised): 17 s on 4 vCPUs (AMD EPYC 9R45).", "PBEsol+U single point (40 atoms, 84 k-points, spin-polarised): 22 s on 16 vCPUs (AMD EPYC).", "PBEsol+U single point with band energies, 2 runs (40 atoms, 84 k-points, spin-polarised): 27 s (bands at 15 k-points) and 53 s (bands at 58 k-points) on 16 vCPUs (AMD EPYC).", "PBEsol+U DFPT permittivity and Born charges with their ground state (40 atoms, 6 k-points, spin-polarised): 3.7 min on 16 vCPUs (AMD EPYC).", "PBEsol+U DFPT permittivity and Born charges with their ground state (40 atoms, 45 k-points, further k-points of its own for the field's response, spin-polarised): 2.2 min on 16 vCPUs (AMD EPYC).", "Together these used 31 vCPU-hours."]}}